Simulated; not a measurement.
{"material": "amorphous Hf₂Sc₂O₇ on monolayer WSe₂", "family": "amorphous insulators on monolayer channels", "design": {"channel": "WSe2", "host": "Hf", "guest": "Sc", "share": 0.5, "nitrogen": 0}, "what": "one cell of amorphous Hf₂Sc₂O₇", "formula": "Hf18Sc18O63", "method": "Quenched from the melt with the learned potential PET-MAD, which also gave the vibrations, and relaxed with its cell in r²SCAN (our DFT code). The gap with vibrations is from one snapshot, so its difference from the gap at rest is noisy. A gap is at Γ. It passes over one filled level for every 20 anions, and up to as many empty ones that are spread over fewer than ten atoms. The optical permittivity is from r²SCAN in VASP.", "check_against_measurements": {"summary": "This method failed its check, against 20 barriers for holes by photoemission on MoS₂ and WS₂ of one or more layers. A change of insulator was 1.31 eV off (root mean square), where 0.5 was allowed and predicting no change gives 1.28. The values were 1.0 eV off, and the worst, one each of TiO₂ and ZnO, 2.5 eV. Three changes of channel on silica were 0.95 eV off, against 0.57. Six conduction edges by internal photoemission were from 0.4 eV too low to 1.4 eV too high. These figures are from before hydrogen was tethered to the anions in the melt. The channel's gap, which the barrier for electrons subtracts, is unchecked, as are the density, the permittivity and the bonds.", "properties": {}}, "caveats": ["By our own rule, a cell is partly crystallised if its cations' strongest Bragg peak is over half a perfect crystal's. Glassy ones have 0.15 to 0.4 of it, and some lie between.", "The hybrid's gaps of these glasses can miss those of real films by about 2 eV either way. Silica's is 9.9 eV against a measured 8.9 (Afanas'ev and Stesmans, 2000)."], "quench_ps": 14.4, "partly_crystallised": false, "density_g_cm3": 6.555, "optical_permittivity_zz": 4.121, "gap_ev": {"r2scan": 4.456, "hse06": 5.566, "dielectric_dependent_pbe0": 6.257, "dielectric_dependent_pbe0_with_vibrations": 6.258}, "cations": {"Hf": {"anions_around": 6.389, "median_bond_angstrom": 2.103}, "Sc": {"anions_around": 6.056, "median_bond_angstrom": 2.122}}, "largest_force_left_ev_angstrom": 0.042, "structure_from_learned_potential": {"lattice_angstrom": [[10.862, 0.0, 0.0], [0.0, 10.862, 0.0], [0.0, 0.0, 10.862]], "sites_fractional": [["Hf", 0.0317, 0.6898, 0.2308], ["Hf", 0.6358, 0.3193, 0.3793], ["Hf", 0.7768, 0.5522, 0.2388], ["Sc", 0.8413, 0.5844, 0.9302], ["Sc", 0.1827, 0.2519, 0.2357], ["O", 0.3453, 0.1697, 0.1939], ["O", 0.9814, 0.5288, 0.8175], ["Hf", 0.1182, 0.5773, 0.9533], ["O", 0.858, 0.9121, 0.4378], ["O", 0.7367, 0.1368, 0.0738], ["O", 0.695, 0.9877, 0.8054], ["O", 0.4027, 0.9394, 0.2063], ["O", 0.1352, 0.3815, 0.8914], ["Hf", 0.8545, 0.2268, 0.1843], ["O", 0.4664, 0.3685, 0.0297], ["O", 0.9684, 0.5664, 0.0727], ["O", 0.1916, 0.9764, 0.5704], ["O", 0.7052, 0.5856, 0.8017], ["Sc", 0.583, 0.6666, 0.9571], ["O", 0.0664, 0.4934, 0.5696], ["Sc", 0.8032, 0.084, 0.4629], ["O", 0.5646, 0.3981, 0.5401], ["Hf", 0.7452, 0.7849, 0.7301], ["O", 0.1585, 0.0921, 0.3306], ["Sc", 0.2586, 0.8928, 0.747], ["O", 0.5157, 0.4342, 0.2944], ["Sc", 0.4912, 0.8169, 0.6002], ["Sc", 0.035, 0.3657, 0.7285], ["O", 0.6668, 0.8932, 0.5824], ["O", 0.1193, 0.7268, 0.8294], ["O", 0.2007, 0.2772, 0.6485], ["O", 0.2838, 0.5171, 0.004], ["O", 0.3215, 0.7659, 0.6239], ["O", 0.7694, 0.1377, 0.6419], ["O", 0.2496, 0.4219, 0.2453], ["Sc", 0.7148, 0.5114, 0.6228], ["Sc", 0.5013, 0.565, 0.4302], ["O", 0.099, 0.7488, 0.5553], ["O", 0.6661, 0.8965, 0.2694], ["O", 0.7139, 0.5922, 0.0639], ["Sc", 0.3987, 0.4908, 0.1548], ["O", 0.0287, 0.2255, 0.1214], ["O", 0.8602, 0.7056, 0.3031], ["O", 0.3426, 0.9017, 0.9219], ["Hf", 0.1643, 0.1549, 0.5116], ["Hf", 0.1771, 0.4862, 0.4095], ["Sc", 0.0816, 0.1489, 0.9438], ["O", 0.1021, 0.9852, 0.8279], ["Hf", 0.5907, 0.0814, 0.6527], ["O", 0.9092, 0.8939, 0.6873], ["O", 0.1797, 0.651, 0.3352], ["Hf", 0.0322, 0.8588, 0.9532], ["O", 0.8649, 0.7618, 0.884], ["O", 0.409, 0.7098, 0.3578], ["O", 0.9763, 0.5064, 0.309], ["O", 0.8577, 0.3964, 0.6313], ["O", 0.4932, 0.2189, 0.7122], ["Sc", 0.0436, 0.9886, 0.2294], ["Sc", 0.7349, 0.776, 0.4263], ["Sc", 0.2607, 0.799, 0.4475], ["O", 0.749, 0.4767, 0.4167], ["O", 0.377, 0.4378, 0.7603], ["O", 0.4971, 0.0847, 0.9955], ["O", 0.6219, 0.8427, 0.0377], ["O", 0.8342, 0.6747, 0.603], ["Hf", 0.0145, 0.9064, 0.5281], ["Sc", 0.0124, 0.6462, 0.6698], ["Hf", 0.515, 0.7893, 0.2217], ["O", 0.337, 0.4829, 0.4957], ["O", 0.096, 0.3088, 0.4053], ["O", 0.0859, 0.8561, 0.3435], ["O", 0.1364, 0.9957, 0.0678], ["O", 0.2629, 0.1813, 0.9532], ["O", 0.7345, 0.3675, 0.1884], ["O", 0.4488, 0.9675, 0.7126], ["O", 0.5756, 0.182, 0.2618], ["O", 0.5667, 0.7715, 0.7997], ["O", 0.4658, 0.6585, 0.0986], ["Hf", 0.7694, 0.9478, 0.1152], ["Hf", 0.391, 0.3356, 0.6118], ["Hf", 0.3259, 0.0312, 0.0574], ["Sc", 0.9215, 0.4, 0.4582], ["O", 0.1282, 0.7322, 0.0693], ["O", 0.6026, 0.1355, 0.4721], ["O", 0.3505, 0.1983, 0.4653], ["O", 0.8684, 0.0546, 0.2498], ["O", 0.4264, 0.9289, 0.4524], ["O", 0.9695, 0.2104, 0.8087], ["Hf", 0.4391, 0.0806, 0.3479], ["Hf", 0.3199, 0.3587, 0.9082], ["O", 0.984, 0.0994, 0.5384], ["Hf", 0.8747, 0.0552, 0.7721], ["O", 0.6329, 0.6577, 0.305], ["Sc", 0.5265, 0.9354, 0.8867], ["Sc", 0.5658, 0.2238, 0.0874], ["O", 0.8235, 0.2512, 0.376], ["O", 0.5996, 0.6625, 0.5552], ["O", 0.9328, 0.8522, 0.1285], ["O", 0.9016, 0.0075, 0.956]]}, "structure_after_r2scan": {"lattice_angstrom": [[11.0, -0.282, 0.116], [-0.282, 11.059, -0.082], [0.116, -0.082, 10.483]], "sites_fractional": [["Hf", 0.0511, 0.6742, 0.2605], ["Hf", 0.6393, 0.3289, 0.3571], ["Hf", 0.7726, 0.5593, 0.2184], ["Sc", 0.8245, 0.5804, 0.9229], ["Sc", 0.1643, 0.2401, 0.2542], ["O", 0.3064, 0.1432, 0.2174], ["O", 0.9662, 0.518, 0.8256], ["Hf", 0.1013, 0.565, 0.9662], ["O", 0.8862, 0.9274, 0.4156], ["O", 0.7365, 0.1444, 0.0459], ["O", 0.6784, 0.0221, 0.7969], ["O", 0.4081, 0.9415, 0.2154], ["O", 0.1224, 0.3861, 0.893], ["Hf", 0.8557, 0.2363, 0.156], ["O", 0.4466, 0.361, 0.0274], ["O", 0.9351, 0.5551, 0.0864], ["O", 0.2112, 0.9777, 0.5614], ["O", 0.6947, 0.5831, 0.7928], ["Sc", 0.5664, 0.67, 0.9516], ["O", 0.0823, 0.4953, 0.5919], ["Sc", 0.7693, 0.0651, 0.4024], ["O", 0.5749, 0.4047, 0.5286], ["Hf", 0.7458, 0.7721, 0.7144], ["O", 0.102, 0.0876, 0.364], ["Sc", 0.2679, 0.8902, 0.7515], ["O", 0.5315, 0.4557, 0.282], ["Sc", 0.4971, 0.8107, 0.5893], ["Sc", 0.023, 0.3627, 0.7351], ["O", 0.6769, 0.8831, 0.5682], ["O", 0.1125, 0.7086, 0.8432], ["O", 0.2233, 0.2783, 0.6812], ["O", 0.269, 0.5123, 0.0127], ["O", 0.3248, 0.7629, 0.6289], ["O", 0.7684, 0.117, 0.5907], ["O", 0.2567, 0.403, 0.2608], ["Sc", 0.7219, 0.5078, 0.6121], ["Sc", 0.5113, 0.5731, 0.4307], ["O", 0.0965, 0.7692, 0.5793], ["O", 0.6758, 0.9173, 0.2808], ["O", 0.6914, 0.5961, 0.0537], ["Sc", 0.3925, 0.4853, 0.154], ["O", 0.0323, 0.233, 0.1154], ["O", 0.8767, 0.6887, 0.3123], ["O", 0.3428, 0.8931, 0.9327], ["Hf", 0.1742, 0.1583, 0.5386], ["Hf", 0.1913, 0.4798, 0.4278], ["Sc", 0.0724, 0.1281, 0.9419], ["O", 0.1153, 0.965, 0.8324], ["Hf", 0.5807, 0.0734, 0.6244], ["O", 0.8936, 0.8992, 0.6836], ["O", 0.21, 0.6462, 0.3549], ["Hf", 0.0255, 0.8469, 0.9542], ["O", 0.8656, 0.7508, 0.8721], ["O", 0.4384, 0.7425, 0.3961], ["O", 0.0204, 0.5, 0.3279], ["O", 0.8583, 0.3911, 0.6257], ["O", 0.5068, 0.2149, 0.6959], ["Sc", 0.0182, 0.9678, 0.247], ["Sc", 0.7531, 0.7815, 0.4151], ["Sc", 0.2569, 0.8003, 0.459], ["O", 0.7654, 0.4753, 0.3991], ["O", 0.4022, 0.4352, 0.7733], ["O", 0.4825, 0.0901, 0.9968], ["O", 0.6183, 0.8487, 0.0391], ["O", 0.8455, 0.6662, 0.5971], ["Hf", 0.0223, 0.9239, 0.5408], ["Sc", 0.0149, 0.6423, 0.6787], ["Hf", 0.5234, 0.8029, 0.2267], ["O", 0.3559, 0.4849, 0.5043], ["O", 0.1003, 0.3045, 0.438], ["O", 0.0965, 0.8405, 0.3474], ["O", 0.1213, 0.9877, 0.0793], ["O", 0.2516, 0.175, 0.9558], ["O", 0.7385, 0.3729, 0.1643], ["O", 0.4483, 0.9607, 0.7163], ["O", 0.55, 0.2076, 0.2318], ["O", 0.5717, 0.778, 0.7961], ["O", 0.4593, 0.6643, 0.1116], ["Hf", 0.7739, 0.9575, 0.0848], ["Hf", 0.4083, 0.3386, 0.6156], ["Hf", 0.3134, 0.0288, 0.0617], ["Sc", 0.9253, 0.3879, 0.4496], ["O", 0.1112, 0.7196, 0.0849], ["O", 0.602, 0.157, 0.4424], ["O", 0.3484, 0.206, 0.4675], ["O", 0.8626, 0.0652, 0.2211], ["O", 0.4672, 0.9705, 0.4799], ["O", 0.9505, 0.2131, 0.8304], ["Hf", 0.44, 0.0929, 0.3445], ["Hf", 0.3007, 0.3549, 0.9039], ["O", 0.0117, 0.0991, 0.6164], ["Hf", 0.8574, 0.0702, 0.7466], ["O", 0.6448, 0.6754, 0.298], ["Sc", 0.5253, 0.9429, 0.8862], ["Sc", 0.5735, 0.236, 0.0515], ["O", 0.8208, 0.2498, 0.3518], ["O", 0.6158, 0.6597, 0.5614], ["O", 0.9103, 0.8519, 0.1221], ["O", 0.9013, 0.9967, 0.9376]]}, "run_times": ["r²SCAN and HSE06 on the channel in our DFT code, 2 runs (3 to 12 atoms): 24 to 45 s each on 16 vCPUs (AMD EPYC, Intel Xeon).", "melt, quench and vibrations of the glass with PET-MAD, 6 runs (99 atoms): 1,914 to 2,050 s each on 4 vCPUs (AMD EPYC).", "r²SCAN relaxation of the glass in our DFT code, 6 runs (99 atoms): 105 to 473 s each on 16 vCPUs (AMD EPYC, Intel Xeon).", "levels of the glass in our DFT code, once with HSE06 and twice with dielectric-dependent PBE0, 6 runs (99 atoms): 345 to 867 s each on 16 vCPUs (AMD EPYC, Intel Xeon).", "melt and quench of the film with PET-MAD, 16 runs (133 atoms): 2,034 to 2,488 s each on 4 vCPUs (AMD EPYC).", "relaxation of the sheet on the film with PET-MAD and D3, 16 runs (169 atoms): 428 to 717 s each on 4 vCPUs (AMD EPYC).", "r²SCAN+rVV10 relaxation of the stack in our DFT code, 16 runs (169 atoms): 106 to 193 s each on 16 vCPUs (AMD EPYC)."]}